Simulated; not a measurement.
{"formula": "W2Rh5Pt", "space_group": "Amm2", "property": "orbital make-up of the electronic states", "method": {"name": "r²SCAN, with Löwdin's projections of the states", "program": "our DFT code", "known_error": "In our tests on 61 crystals, our DFT code and VASP agreed within 0.05 eV on a centre and 1 point on a share nine times in ten, but another choice of orbitals often changes a share by 10 to 60% of itself, and typically moves a centre by 0.1 eV, or by 0.3 for an early metal's d and 0.7 for a metal's p."}, "notes": ["Our DFT code projects the states on free atoms' orbitals, made orthogonal by Löwdin's method, and our own script averages over energy, so counts and shares are approximate.", "A shell's centre is the mean energy of the middle 80% of its filled states, over all its element's atoms, and its marks are the means around their 10% and 90% points. Its count includes its share of the bonds, so a formally empty shell has one too.", "Energies are from the Fermi level, and states are counted down to −12 eV, or −17 for W 5d. A shell may have gaps between its marks, so its centre is a mean and needn't be a level. Weight in a distant band can pull a mark far out, and the centre too.", "Densities of states are of both spins, and are converged to about 5%, except beside narrow peaks and in dips. Those at the Fermi level are averaged over about 0.1 eV, so beside a steep edge they take in its tail.", "The rest of the states lies in shells that aren't named, such as most elements' outer s, or in no orbital, as between the atoms. Most metals' empty p shells aren't projected on, so their neighbours' counts and shares take in part of that weight.", "These states are calculated without spin–orbit coupling, which would split Pt 5d and W 5d."], "values": {"filled_shells": {"W 5d": {"electrons_per_atom": 4.7, "centre_eV": -3.66, "lower_mark_eV": -6.3, "upper_mark_eV": -1.1}, "Rh 4d": {"electrons_per_atom": 8.2, "centre_eV": -3.4, "lower_mark_eV": -5.9, "upper_mark_eV": -1.1}, "Pt 5d": {"electrons_per_atom": 8.8, "centre_eV": -4.59, "lower_mark_eV": -6.5, "upper_mark_eV": -1.7}}, "states_at_the_fermi_level_per_eV_per_atom": 0.78, "mean_states_per_eV_per_atom_in_ranges_from_the_fermi_level": {"−1.5 to 0 eV": 0.76, "−0.3 to 0 eV": 0.74, "0 to 0.3 eV": 0.67, "0 to 1.5 eV": 0.95}, "shares_at_the_fermi_level_percent": {"Rh 4d": 71, "W 5d": 15, "Pt 5d": 9, "the rest": 5}, "states_at_the_fermi_level_per_eV_per_atom_of_its_element": {"W 5d": 0.46, "Rh 4d": 0.89, "Pt 5d": 0.59}}, "structure": {"cell": {"a": 4.365, "b": 5.506, "c": 9.479}, "sites": [["W", "2a", 0, 0, 0], ["W", "2b", 0.5, 0, 0.3277], ["Rh", "2a", 0, 0, 0.4955], ["Rh", "4d", 0, 0.246, 0.2454], ["Rh", "4e", 0.5, 0.2494, 0.5779], ["Pt", "2b", 0.5, 0, 0.83]], "relaxed_in": "r²SCAN", "starting_structure": "a calculated one from the Open Quantum Materials Database"}, "ground_state": {"method": "r²SCAN", "program": "our DFT code", "energy_above_hull_meV_per_atom": 6, "magnetic_order": "none"}, "notes_on_the_results": {"notes": ["Within 1.5 eV of the Fermi level the density of states, per eV and atom and averaged over about 0.1 eV, is highest (1.45) at the lower end of that range. Within 1.5 eV of the Fermi level it is lowest (0.52) at −0.65 eV."]}, "run_times": {"this_property": ["Our DFT code, r²SCAN single point with density of states (8 atoms, 8×8×8 k-mesh, 2,940-point k-mesh for the density of states): 43 s on 16 vCPUs (AMD EPYC)."]}}